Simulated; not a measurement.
{"formula": "CeOs4P12", "space_group": "Im-3", "property": "the elastic constants, and the bulk, shear and Young's moduli", "method": {"name": "small strains, starting from the crystal as relaxed in PBEsol", "program": "our DFT code", "run_in": "PBEsol", "as_run": ["Our DFT code strained the relaxed crystal, in PBEsol."], "in_general": "The cell is strained slightly along each independent direction, its atoms are relaxed, and the elastic constants are read from the stresses, in the ground state's own method and magnetic order. The moduli are Hill's means for a dense polycrystal at 0 K. They say how a perfect crystal gives at first, and nothing of when it yields or breaks. Our DFT code, VASP or ABINIT gives the forces and stresses, and our own scripts fit the constants to them. Outside our DFT code they also relax the atoms, and they correct VASP's stress for its cutoff."}, "notes": ["Our DFT code strained the relaxed crystal, in PBEsol."], "structure": {"cell": {"a": 8.046}, "sites": [["Ce", "2a", 0, 0, 0], ["Os", "8c", 0.25, 0.25, 0.25], ["P", "24g", 0, 0.1438, 0.3549]], "relaxed_in": "PBEsol", "starting_structure": "a calculated one from the Materials Project"}, "values": {"bulk_modulus_in_GPa": 192, "shear_modulus_in_GPa": 124, "Young's_modulus_in_GPa": 307}, "notes_on_the_results": {"notes": ["Elastic constants in GPa (atoms relaxed under strains of about 1%): C₁₁ = 364, C₁₂ = 105, C₄₄ = 121.", "A polycrystal, by Hill's mean: bulk modulus 192 GPa, shear modulus 124 GPa, Young's modulus 307 GPa, Poisson's ratio 0.23."]}, "run_times": {"this_calculation": ["Our DFT code, PBEsol relaxation in a fixed cell for the elastic constants, 2 runs (17 atoms, 10×10×10 k-mesh, 4 steps): 75 to 87 s each on 16 vCPUs (AMD EPYC)."]}}